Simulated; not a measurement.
{"formula": "CsSmCdTe3", "space_group": "Cmcm", "property": "band gap", "method": {"name": "HSE06, without phonons or spin–orbit coupling, but for the values that name the coupling", "program": "our DFT code", "known_error": "In our tests on six semiconductors with 4f electrons in the core, HSE06's gap was narrower than the measured one, mostly an edge of absorption, by 0.35 eV on average and by up to 0.6."}, "notes": ["Real 4f levels can lie within the gap, and absorb light below it.", "Coordinates of k are in the reciprocal axes of the conventional cell.", "The remaining notes are on the crystal's structure and ground state.", "Sm is calculated as trivalent, with its 4f electrons held in the core, so their moment and levels are left out. Its PAW file is pslibrary's, regenerated with an added f projector that was set by agreement with VASP.", "Sm's empty 4f level may really lie below the conduction band, and narrow the gap.", "The ground state's values with spin–orbit coupling are our DFT code's without it, plus the changes that VASP finds in r²SCAN, since our DFT code can't add it with our PAW files that hold 4f electrons in the core."], "caution": "The crystal's structure or ground state is in some doubt; see the notes after the results.", "values": {"band_gap_eV": 2.15, "gap_type": "indirect", "valence_top_at": "Γ", "conduction_bottom_at": "zone-boundary point k = (0, 1, 0)", "least_direct_gap_eV": 2.23, "least_direct_gap_at": "Γ", "band_gap_with_spin_orbit_eV": 1.91, "least_direct_gap_with_spin_orbit_eV": 1.99}, "structure": {"cell": {"a": 4.546, "b": 16.725, "c": 11.901}, "sites": [["Cs", "4c", 0, 0.2521, 0.25], ["Sm", "4a", 0, 0, 0], ["Cd", "4c", 0, 0.5403, 0.25], ["Te", "4c", 0, 0.9352, 0.25], ["Te", "8f", 0, 0.3734, 0.5489]], "relaxed_in": "r²SCAN+rVV10", "starting_structure": "a measured one from the Crystallography Open Database"}, "ground_state": {"method": "r²SCAN+rVV10", "program": "our DFT code", "energy_above_hull_meV_per_atom": 0, "band_gap_eV": 1.78, "band_gap_with_spin_orbit_eV": 1.53, "magnetic_order_without_4f_moments": "none"}, "notes_on_the_results": {"notes": ["The gap with spin–orbit coupling is HSE06's, less the 0.24 eV that the coupling takes from the gap in VASP's r²SCAN on this structure. That is only an estimate, and may be too wide, since VASP's band edges weren't searched for. The least direct gap with it is estimated in the same way. The coupling can't be added in our DFT code, since our PAW files with 4f electrons in the core are only scalar-relativistic.", "The remaining notes are on the crystal's structure and ground state.", "The ground state's band edges weren't searched for again with spin–orbit coupling, so its gap with that may be too wide."]}, "run_times": {"this_property": ["Our DFT code, HSE06 single point with band energies (12 atoms, 24 k-points, bands at 3 k-points): 3.4 min on 16 vCPUs (AMD EPYC)."]}}